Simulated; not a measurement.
{"subject": "Diffusion of one Ni adatom on bare NiAl(110)", "series": ["Adatoms on bare NiAl(110), in which the adatom changes", "Ni adatoms on bare faces of compounds and semiconductors, in which the substrate changes"], "substrate": "The cell has Al₃₂Ni₃₂ and one adatom, in 11.43 × 9.90 Å at 125°, and is 21.6 Å high. The slab was cut from the bulk crystal, with 4 atomic layers. The lowest 2 are held at the bulk's places. Its lattice constants are r²SCAN+rVV10's. The clean slab was relaxed in each semilocal method, also from one random shake, which found nothing lower by over 0.02 eV.", "method": {"r²SCAN+rVV10": "Plane-wave PAW in the DFT code, with a cutoff of 510 eV (the middle of a smooth one), 3 × 3 k-points centred on Γ, Gaussian smearing of 0.15 eV extrapolated to zero, and a dipole correction. Spin is collinear, with a free moment. Each site and saddle is converged to 0.03 eV/Å on DFT's own forces, and each saddle's DFT curvature along its path is negative or nearly zero, unless a doubt says otherwise. Forces had an SCF tolerance of 1e-6 eV an atom, which is looser than the default. Each energy had the default, and the program's search for lower electronic states.", "rev-vdW-DF2": "Converged in the same way in the same cell, with a cutoff of 420 eV. Its points began at r²SCAN+rVV10's, and it had no search of its own for other sites or paths.", "RPBE": "Converged in the same way in the same cell, with a cutoff of 420 eV. Its points began at r²SCAN+rVV10's, and it had no search of its own for other sites or paths.", "search": "The learned potential PET-OMat-S v1.0.0, corrected to this case's 10 r²SCAN+rVV10 points, proposed the structures. From 5 unlike places it found 2 sites and traced 2 paths between sites. Exchange with the surface's atoms isn't covered. Every energy here is DFT's, but which sites a saddle joins, and the stability of each point in other directions, rest on that corrected potential.", "left_out": "The energies have no zero-point or thermal part, and no spin–orbit coupling. The cell is neutral, and the surface has no defects but those named."}, "known_errors": ["Against 87 measured barriers on flat faces, mostly of metals, r²SCAN+rVV10's median error is 26% (0.08 eV), more often too high than too low, which misses our mark of 20%. Between cases that share an adatom or a substrate and differ by over 0.1 eV, it has the right order in 169 of 186 pairs, with a mean error of 47% of the mean difference. The measurements have errors too, and those of different laboratories sometimes differ severalfold. Only 9 of them aren't on metals (Ge(001), Si(001), TiO2(110), graphene), and there the median error is 31% (0.09 eV), or 26% in PBEsol.", "Against 26 measured adsorption energies of metal atoms, nearly all on metals, r²SCAN+rVV10's median error is 26% (0.53 eV; always guessing the measured median gives 15%), and it binds too strongly in 21. That misses our mark of 10%.", "A harder search from other starts, begun on another potential, was made for 19 random cases of this sort (4 slower ones, on the less symmetric faces above all, had not ended, and may do worse). It changed 1 of 18 barriers by over 0.03 eV (+0.12 eV), and 3 more had a value in only one of the searches. Rearranged structures are only met by chance, and it met one over 0.1 eV below the usual search's lowest in 4 of those cases. In one its lowest site was 0.1 eV (3%) lower.", "Thicker or wider slabs of this sort weren't tried with an adatom."], "meanings": "An adsorption energy is from the clean slab and the free atom, and is negative where the atom binds. A barrier for hopping is the highest saddle on the lowest route that was found from the adatom's lowest site to a copy of it, less that site's energy. A structure counts as rearranged, and not as a site, if an atom of the slab has left its place, or if the adatom lies over 2 Å below where it would touch the slab from above (by covalent radii).", "doubts": ["Some of these results are doubtful; see the notes after them."], "energies_eV": {"barrier for hopping, in the easiest direction": {"r²SCAN+rVV10": 0.422, "rev-vdW-DF2": 0.418, "RPBE": 0.374}, "adsorption energy": {"r²SCAN+rVV10": -3.645, "rev-vdW-DF2": -3.883, "RPBE": -3.236}}, "agreement_between_methods": ["The barrier for hopping spans 0.048 eV among these 3 methods, or 12% of their mean size.", "The adsorption energy spans 0.647 eV among these 3 methods, or 18% of their mean size.", "They agree on the sign of each energy that more than one of them gives."], "rates_per_second": {"about": "At 25, 100, 250 and 400 °C, for crossing one copy of that saddle from the site that its barrier counts from, by transition-state theory with no tunnelling or recrossing. Every method takes r²SCAN+rVV10's prefactors, which treat the adatom alone, on a held slab, as a quantum harmonic oscillator. The prefactors haven't been checked against measurements, and an error of 0.1 eV in a barrier changes a rate 49-fold at 25 °C and 5.6-fold at 400 °C.", "hopping, in the easiest direction": {"prefactor": "3.8e12, 3.8e12, 3.8e12, 3.8e12 (from vibrations of 3.7, 4.6 and 5.8 THz at the site, and 4.2 and 6.2 THz across the saddle)", "r²SCAN+rVV10": "2.8e5, 7.6e6, 3.3e8, 2.6e9", "rev-vdW-DF2": "3.3e5, 8.6e6, 3.6e8, 2.8e9", "RPBE": "1.8e6, 3.4e7, 9.4e8, 6.0e9", "fastest_over_slowest": "6.5, 4.4, 2.9, 2.3"}}, "routes_in_r²SCAN+rVV10": {"barrier for hopping, in the easiest direction": "Routes of this height span the whole plane. On the corrected potential one of them has 1 move, of 2.9 Å, and advances by (2.9, 0.0) Å."}, "sites_and_saddles_in_r²SCAN+rVV10": {"lowest site": {"nearest_neighbours_A": "2 Ni at 2.27, 2 Al at 2.42", "height_over_the_clean_slab's_outermost_atom_A": 1.38, "most_displaced_atom_of_the_slab": "Ni, by 0.25 Å", "adatom's_Bader_charge_e": -0.71, "adatom's_Hirshfeld_moment_muB": 0.48, "cell's_moment_muB": 1.19, "change_in_the_work_function_eV": -0.29, "atoms_around_the_adatom_A": "Ni 0.00 0.00 0.00; Ni -1.68 0.00 -1.53; Ni 1.68 0.00 -1.53; Al 0.00 -1.99 -1.37; Al 0.00 1.99 -1.37; Al 0.00 0.00 -3.39; Al -2.90 -2.05 -1.37; Al -2.90 2.05 -1.37; Al 2.90 -2.05 -1.37; Al 2.90 2.05 -1.37"}, "saddle of the hop": {"energy_over_the_lowest_site_eV": 0.422, "nearest_neighbours_A": "1 Ni at 2.20, 1 Al at 2.29", "height_over_the_clean_slab's_outermost_atom_A": 1.63, "most_displaced_atom_of_the_slab": "Ni, by 0.15 Å", "adatom's_Bader_charge_e": -0.46, "adatom's_Hirshfeld_moment_muB": 0.84, "cell's_moment_muB": 1.26, "change_in_the_work_function_eV": -0.45, "adatom's_rough_share_of_the_motion_along_the_path": 0.94, "atoms_around_the_adatom_A": "Ni 0.00 0.00 0.00; Ni -0.59 0.98 -1.88; Al 0.94 -1.24 -1.68; Al -1.91 -1.13 -1.56; Ni 2.29 0.86 -1.76; Al 0.91 2.92 -1.62; Ni -0.56 -3.20 -1.81; Al -1.96 2.92 -1.63; Ni -3.38 0.88 -1.82; Al 0.91 0.86 -3.73; Ni -0.53 -1.15 -3.74"}}, "clean_surface": {"work_function_eV": {"r²SCAN+rVV10": 4.87, "rev-vdW-DF2": 4.87, "RPBE": 4.61}, "top_layer's_d_band_centre_from_the_Fermi_level_eV": {"r²SCAN+rVV10": {"Ni": -1.64}}}, "free_atom": {"moment_muB": {"r²SCAN+rVV10": 2.0, "rev-vdW-DF2": 2.0, "RPBE": 2.0}}, "notes_on_the_results": {"doubts": ["For the free atom, the program warned in rev-vdW-DF2 of unfinished search."]}, "run_times": ["r²SCAN+rVV10 relaxation of a clean slab (64 atoms): 407 s on 16 vCPUs (AMD EPYC).", "search for sites and paths on the learned potential PET-OMat-S v1.0.0 (65 atoms): 82 s on 8 vCPUs (AMD EPYC).", "r²SCAN+rVV10 single points that steer the search in the DFT code, 3 runs (65 atoms): 174 to 266 s each on 16 vCPUs (AMD EPYC).", "search for sites and paths on the learned potential PET-OMat-S v1.0.0, corrected to the DFT points so far, 2 runs (65 atoms): 195 to 248 s each on 8 vCPUs (AMD EPYC).", "r²SCAN+rVV10 points that settle a minimum, and its search for lower states, in the DFT code (65 atoms): 288 s on 16 vCPUs (AMD EPYC).", "r²SCAN+rVV10 points that settle a saddle, and its search for lower states, in the DFT code (65 atoms): 544 s on 16 vCPUs (AMD EPYC).", "r²SCAN+rVV10 single point of a clean slab, with the search for lower states, in the DFT code (64 atoms): 502 s on 16 vCPUs (AMD EPYC).", "r²SCAN+rVV10 states of a free atom in the DFT code (1 atoms): 150 s on 8 vCPUs (AMD EPYC).", "r²SCAN+rVV10 single points for the adatom's vibrations in the DFT code, 2 runs (65 atoms): 544 to 558 s each on 16 vCPUs (AMD EPYC).", "rev-vdW-DF2 relaxation of a clean slab, 2 runs (64 atoms): 36 to 160 s each on 16 vCPUs (AMD EPYC).", "rev-vdW-DF2 single point of a clean slab, with the search for lower states, in the DFT code (64 atoms): 246 s on 16 vCPUs (Intel Xeon).", "rev-vdW-DF2 states of a free atom in the DFT code (1 atoms): 288 s on 8 vCPUs (AMD EPYC).", "rev-vdW-DF2 points that settle a minimum, and its search for lower states, in the DFT code (65 atoms): 674 s on 16 vCPUs (Intel Xeon).", "rev-vdW-DF2 points that settle a saddle, and its search for lower states, in the DFT code (65 atoms): 369 s on 16 vCPUs (Intel Xeon).", "RPBE relaxation of a clean slab, 2 runs (64 atoms): 27 to 177 s each on 16 vCPUs (AMD EPYC).", "RPBE single point of a clean slab, with the search for lower states, in the DFT code (64 atoms): 148 s on 16 vCPUs (AMD EPYC).", "RPBE states of a free atom in the DFT code (1 atoms): 18 s on 8 vCPUs (AMD EPYC).", "RPBE points that settle a minimum, and its search for lower states, in the DFT code (65 atoms): 755 s on 16 vCPUs (Intel Xeon).", "RPBE points that settle a saddle, and its search for lower states, in the DFT code (65 atoms): 217 s on 16 vCPUs (AMD EPYC)."]}